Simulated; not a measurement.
{"formula": "Sr2CaGa2", "space_group": "R-3m", "property": "plasma frequency and Fermi velocity", "method": {"name": "r²SCAN", "program": "The DFT code and BoltzTraP2 26.3.1", "known_error": "In our tests on 28 metals, its plasma frequencies missed the measured ones by 13% in the median and were mostly too high, most of all in the magnets Fe and FeSn, at 1.7 and 2.6 times the measured."}, "notes": ["BoltzTraP2 interpolated the bands from 489 irreducible k-points. The sums over the Fermi surface are at 300 K, without spin–orbit coupling. The plasma frequency is Drude's, unscreened. All electrons are taken to have one mean free path λ, which isn't calculated. Correlations that make electrons heavier are left out."], "values": {"plasma_frequency_eV": 2.4, "rms_fermi_velocity_1e5_m_per_s": 3.81, "resistivity_times_mean_free_path_1e-16_ohm_m2": 33.9, "lowest_plasma_frequency_eV": 1.95, "highest_plasma_frequency_eV": 3.11, "resistivity_times_mean_free_path_along_best_axis_1e-16_ohm_m2": 20.9, "resistivity_times_mean_free_path_along_worst_axis_1e-16_ohm_m2": 49.2}, "structure": {"cell": {"a": 5.531, "c": 17.286}, "sites": [["Sr", "6c", 0, 0, 0.2325], ["Ca", "3a", 0, 0, 0], ["Ga", "6c", 0, 0, 0.4273]], "relaxed_in": "r²SCAN", "starting_structure": "a calculated one from the Alexandria database"}, "ground_state": {"method": "r²SCAN", "program": "dft", "energy_above_hull_meV_per_atom": 55, "magnetic_order": "none"}, "notes_on_the_results": {"notes": ["The plasma frequency is 1.95 eV in the ab plane and 3.11 along c, with a root mean square of 2.40. On their own k-mesh, these sums have 0.46 states per eV and atom at the Fermi level.", "The resistivity times λ is 49.2 × 10⁻¹⁶ Ω m² in the ab plane and 20.9 along c, with a harmonic mean of 33.9."]}, "run_times": {"this_property": ["r²SCAN single point with band energies, 2 runs (5 atoms, 320 k-points): 12 s (bands at 72 k-points) and 18 s (bands at 165 k-points) on 4 vCPUs (AMD EPYC).", "r²SCAN single point with band energies, 3 runs (5 atoms, 320 k-points): from 8 s to 10 s (both of those: bands at 320 k-points) on 16 vCPUs (AMD EPYC), summing to 26 s.", "BoltzTraP2, band interpolation and Boltzmann transport, 3 runs (5 atoms, 3 bands): from 2 s (72 irreducible k-points) to 3 s (489 irreducible k-points) on 4 vCPUs (AMD EPYC), summing to 8 s.", "Together these used 9.5 vCPU-minutes."]}}